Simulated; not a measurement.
{"formula": "YTiO3", "space_group": "Pnma", "property": "relaxed structure and ground state", "method": {"name": "PBE0", "program": "dft", "in_general": "The crystal is relaxed with density functional theory in a plane-wave PAW code, using PBE0, a hybrid functional with a quarter of exact exchange, with spin. DFT starts from a learned potential's guess (PET-MAD or PET-OMat) where that lies near the starting structure, and from the starting structure too where the guess goes far. A few collinear magnetic orders are tried wherever a moment survives, and the relaxation keeps the starting symmetry unless such an order lowers it. All this is at 0 K, for perfectly ordered crystals, without zero-point energy, spin–orbit coupling, a Hubbard U or long-range dispersion forces. Here r²SCAN relaxes each crystal first and searches its magnetic orders. PBE0 then relaxes it again on a coarser k-mesh, and its energy is corrected to the usual mesh by the change that r²SCAN shows between the two. In HSE06, where we tested it, that leaves an error of about 2 meV per atom in an insulator, and up to 20 in a metal. Where both functionals give a crystal no moments and a gap of over 0.15 eV, and r²SCAN shows that the coarser mesh displaces its structure, that is corrected in the same way."}, "structure": {"cell": {"a": 5.7, "b": 7.59, "c": 5.318}, "sites": [["Y", "4c", 0.0745, 0.25, 0.4767], ["Ti", "4a", 0, 0, 0], ["O", "4c", 0.4562, 0.25, 0.6237], ["O", "8d", 0.1897, 0.5585, 0.6912]], "relaxed_in": "PBE0", "starting_structure": "a measured one from the Crystallography Open Database", "before_relaxation": {"space_group": "Pnma", "cell": {"a": 5.689, "b": 7.609, "c": 5.335}, "sites": [["Y", "4c", 0.0734, 0.25, 0.4789], ["Ti", "4a", 0, 0, 0], ["O", "4c", 0.4575, 0.25, 0.6209], ["O", "8d", 0.1906, 0.5582, 0.6903]]}}, "values": {"volume_Å3_per_atom": 11.5, "density_g_per_cm3": 5.33, "band_gap_eV": 2.92, "least_direct_gap_eV": 2.98, "magnetic_order": "ferromagnetic", "net_spin_moment_μB_per_formula_unit": 1.0, "largest_atomic_spin_moment_μB": 0.67}, "measured": ["Measured at 293 K: a = 5.689 Å, b = 7.609 Å and c = 5.335 Å (Hester et al., Acta Crystallographica B, 1997; COD 2101923). The relaxed volume is 0.4% smaller. In the measured cell, the relaxed fractional coordinates put every atom within 0.02 Å of its measured place."], "notes_on_the_results": {"notes": ["Relaxed YTiO₃: space group Pnma, 20 atoms in the primitive cell, 11.50 Å³ per atom, 5.33 g/cm³", "Neighbours: Y has 8 O at 2.23 to 2.69 Å [1 more O at 3.26 Å]. Ti has 6 O (4 at 2.02 and 2 at 2.09 Å) [TiO₆ octahedron, angles 86 to 94°]. O1 has 2 Ti at 2.02 Å (139° apart) and 2 Y at 2.23 and 2.31 Å. O2 has 2 Ti at 2.02 and 2.09 Å and 3 Y (1 at 2.28, 1 at 2.50 and 1 at 2.69 Å). The shortest Y–Ti distance is 3.08 Å, Y–Y 3.73 Å and Ti–Ti 3.80 Å.", "Formation energy: −3.449 eV per atom, from hcp Y (space group P6_3/mmc, ferromagnetic in the lowest state that our search found in PBE0, unlike the real metal), ω-Ti (space group P6/mmm; PBE0 puts this form 12 meV per atom lower than hcp Ti) and O₂ molecules.", "Magnetism: ferromagnetic, with a net moment of 1.00 μB per formula unit (μ₀M = 0.203 T). The pairs that O bridges at over 140° are Ti–O–Ti at 3.90 Å (144°). The moments within atomic spheres, whose radii are about 0.4 of each atom's shortest bond and so grow with it, are Ti 0.67 μB. r²SCAN searched the magnetic orders from 18 collinear starts, and its best with opposed spins was then relaxed in PBE0 too. In PBE0 that lies 2.7 meV per Ti above parallel spins. In r²SCAN itself, the best order with opposed spins lies 10.2 meV per Ti above parallel spins. The parallel state has little or no gap there.", "r²SCAN had relaxed the crystal to 11.50 Å³ per atom.", "Band gap (PBE0): 2.92 eV, indirect, from a point near k = (0.33, 0.33, 0) to Γ. Both edges belong to the majority spin. The least direct gap within one spin is 2.98 eV, at Γ. On this structure r²SCAN's gap is 0.16 eV, from a point near k = (0.42, 0.39, 0) to Γ, and its least direct gap within one spin is 0.30 eV. Here k is in the reciprocal axes of the conventional cell."]}, "run_times": {"this_calculation": ["r²SCAN single point, 7 runs (20 atoms): from 7 s (72 k-points, light settings) to 30 s (36 k-points, spin-polarised) on 4 vCPUs, summing to 2.3 min.", "r²SCAN single point, 23 runs (spin-polarised): from 7 s (20 atoms, 72 k-points, light settings) to 40 s (40 atoms, 100 k-points) on 16 vCPUs, summing to 8.6 min.", "r²SCAN relaxation, 2 runs (20 atoms, spin-polarised): 2.4 min (200 k-points, 4 steps) and 2.5 min (180 k-points, 7 steps) on 16 vCPUs (Intel Xeon).", "r²SCAN+U single point, 20 runs: from 5 s (20 atoms, 24 k-points, light settings) to 36 s (40 atoms, 18 k-points, spin-polarised, light settings) on 4 vCPUs (AMD EPYC), summing to 6.7 min.", "r²SCAN+U single point, 7 runs (spin-polarised): from 15 s (40 atoms, 16 k-points, light settings) to 73 s (40 atoms, 100 k-points) on 16 vCPUs, summing to 3.8 min.", "r²SCAN+U search for the lowest filling of the orbitals, 2 runs (20 atoms, 18 k-points, spin-polarised, light settings): 7 to 88 s each on 4 vCPUs (AMD EPYC).", "PBE0 single point, 5 runs (20 atoms, spin-polarised): from 2.5 min (36 k-points) to 6.8 min (32 k-points) on 16 vCPUs, summing to 18 min.", "PBEsol+U single point, 4 runs (20 atoms, 18 k-points, spin-polarised): 6 to 9 s each on 4 vCPUs (AMD EPYC), summing to 29 s.", "PBEsol+U search for the lowest filling of the orbitals, 2 runs (20 atoms, 18 k-points, spin-polarised, light settings): 42 to 74 s each on 4 vCPUs (AMD EPYC).", "PBE0 relaxation, 2 runs (20 atoms, 32 k-points, spin-polarised): 22 min (6 steps) and 40 min (5 steps) on 16 vCPUs (Intel Xeon).", "r²SCAN single point with band energies, 2 runs (20 atoms, 180 k-points, spin-polarised): 20 s (bands at 25 k-points) and 27 s (bands at 117 k-points) on 16 vCPUs (AMD EPYC).", "PBE0 single point with band energies (20 atoms, 36 k-points, bands at 4 k-points, spin-polarised): 4.7 min on 16 vCPUs (AMD EPYC).", "Together these used 28 vCPU-hours."]}}